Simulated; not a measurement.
{"formula": "LaGeS3", "space_group": "P2_1/c", "property": "Bader charges", "method": {"name": "r²SCAN, with Bader's analysis of the density", "program": "our DFT code", "known_error": "In our tests on over 100 crystals, our DFT code's and VASP's mean charges of an element differed by 0.01 e in the median, and by about 0.3 e at most, in perchlorates, where our DFT code's match a calculation with all the electrons."}, "notes": ["Sites are numbered by element in the order of the structure's list, and are given only where an element's atoms differ by 0.05 e or more.", "A Bader charge is not an oxidation state: in a salt it's usually smaller, and in an alloy it also counts how the atoms share the space.", "Our own script averages the atoms' charges, and gives any maximum of the density on a bond between two like atoms of a non-metal or metalloid to those atoms.", "The remaining notes are on the crystal's structure and ground state.", "The gap in r²SCAN is typically 20 to 30% too narrow, by our tests."], "structure": {"cell": {"a": 6.782, "b": 7.669, "c": 11.247, "beta": 124.44}, "sites": [["La", "4e", 0.2139, 0.1254, 0.2528], ["Ge", "4e", 0.1502, 0.604, 0.0711], ["S", "4e", 0.0697, 0.1801, 0.9298], ["S", "4e", 0.2921, 0.6878, 0.9452], ["S", "4e", 0.4193, 0.0198, 0.777]], "relaxed_in": "r²SCAN", "starting_structure": "a calculated one from the Alexandria database"}, "values": {"mean_charges_e": {"La": 1.99, "Ge": 1.04, "S": -1.01}, "charges_of_unlike_sites_e": {"S1": -1.04, "S2": -1.02, "S3": -0.98}, "mean_basin_volumes_Å3": {"La": 21.4, "Ge": 13.7, "S": 28.5}}, "ground_state": {"method": "r²SCAN", "program": "our DFT code", "energy_above_hull_meV_per_atom": 21, "magnetic_order": "none"}, "run_times": {"this_property": ["Our DFT code, r²SCAN single point with Bader charges (20 atoms, 90 k-points): 19 s on 16 vCPUs (AMD EPYC)."]}}